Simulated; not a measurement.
{"formula": "C8H12FN7O3", "space_group": "P-1", "property": "Bader charges", "method": {"name": "r²SCAN+rVV10, with Bader's analysis of the density", "program": "our DFT code", "known_error": "In our tests on over 100 crystals, our DFT code's and VASP's mean charges of an element differed by 0.01 e in the median, and by about 0.3 e at most, in perchlorates, where our DFT code's match a calculation with all the electrons."}, "notes": ["Sites are numbered by element in the order of the structure's list, and are given only where an element's atoms differ by 0.05 e or more.", "A Bader charge is not an oxidation state: in a salt it's usually smaller, and in an alloy it also counts how the atoms share the space.", "Our own script averages the atoms' charges, and gives any maximum of the density on a bond between two like atoms of a non-metal or metalloid to those atoms.", "The remaining notes are on the crystal's structure and ground state.", "In a crystal of molecules, the gap in r²SCAN+rVV10 was typically 35 to 45% narrower than by G₀W₀ in our tests."], "structure": {"cell": {"a": 8.216, "b": 9.204, "c": 9.194, "alpha": 62.15, "beta": 63.11, "gamma": 66.77}, "sites": [["C", "2i", -0.008, 0.1415, 0.1446], ["C", "2i", 0.0283, 0.8686, 0.3368], ["C", "2i", 0.11, 0.1778, 0.1886], ["C", "2i", 0.1982, 0.0479, 0.3062], ["C", "2i", 0.2857, 0.4682, 0.6917], ["C", "2i", 0.445, 0.5089, 0.2295], ["C", "2i", 0.4626, 0.6336, 0.658], ["C", "2i", 0.4853, 0.6605, 0.1649], ["H", "2i", 0.0267, 0.6474, 0.0717], ["H", "2i", 0.0502, 0.6247, 0.5085], ["H", "2i", 0.0889, 0.3112, 0.6209], ["H", "2i", 0.138, 0.3017, 0.1312], ["H", "2i", 0.1519, 0.7856, 0.0147], ["H", "2i", 0.2137, 0.7953, 0.4682], ["H", "2i", 0.2331, 0.0222, 0.8332], ["H", "2i", 0.3512, 0.2134, 0.8365], ["H", "2i", 0.4019, 0.1991, 0.3816], ["H", "2i", 0.419, 0.775, 0.0799], ["H", "2i", 0.4307, 0.8818, 0.5118], ["H", "2i", 0.4512, 0.9771, 0.7921], ["O", "2i", 0.1547, 0.4521, 0.6696], ["O", "2i", 0.3167, 0.0564, 0.3529], ["O", "2i", 0.3306, 0.0102, 0.8759], ["N", "2i", 0.007, 0.284, 0.5853], ["N", "2i", 0.0517, 0.0107, 0.7798], ["N", "2i", 0.0907, 0.7408, 0.9754], ["N", "2i", 0.1521, 0.8937, 0.3778], ["N", "2i", 0.3324, 0.6173, 0.6206], ["N", "2i", 0.3819, 0.3287, 0.7935], ["N", "2i", 0.504, 0.7824, 0.5889], ["F", "2i", 0.3175, 0.4876, 0.1917]], "relaxed_in": "r²SCAN+rVV10", "starting_structure": "a measured one from the Crystallography Open Database"}, "values": {"mean_charges_e": {"C": 1.05, "H": 0.46, "O": -1.28, "N": -1.33, "F": -0.68}, "charges_of_unlike_sites_e": {"C1": 1.06, "C2": 1.76, "C3": 0.01, "C4": 1.29, "C5": 1.94, "C6": 0.56, "C7": 1.24, "C8": 0.51, "H1": 0.46, "H2": 0.51, "H3": 0.51, "H4": 0.06, "H5": 0.44, "H6": 0.52, "H7": 0.62, "H8": 0.53, "H9": 0.51, "H10": 0.17, "H11": 0.51, "H12": 0.62, "N1": -1.35, "N2": -1.33, "N3": -1.25, "N4": -1.37, "N5": -1.32, "N6": -1.35, "N7": -1.34}, "mean_basin_volumes_Å3": {"C": 7.1, "H": 3.1, "O": 17.0, "N": 14.8, "F": 16.2}}, "ground_state": {"method": "r²SCAN+rVV10", "program": "our DFT code", "energy_above_hull_meV_per_atom": 121, "magnetic_order": "none"}, "notes_on_the_results": {"notes": ["The remaining notes are on the crystal's structure and ground state.", "Its volume ends 7% smaller than in the measured structure from which it began. The calculation leaves out thermal and zero-point expansion."]}, "run_times": {"this_property": ["Our DFT code, r²SCAN+rVV10 single point with Bader charges (62 atoms, 80 k-points): 27 s on 16 vCPUs (AMD EPYC)."]}}